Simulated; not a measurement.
{"property": "charge levels of a point defect", "host": "β-Si₃N₄", "formula": "Si3N4", "space_group": "P6_3/m", "defect": "O on a site of N", "symbol": "O_N", "method": "The defects' values and the gaps are calculated by DFT, and not measured. The main ones are the hybrid HSE06's, with PBE0's and r²SCAN's beside them where those were obtained. The program is the DFT code, a plane-wave PAW code, at 420 eV, with one mean-value k-point in each supercell. In every functional the cell is held at r²SCAN's lattice, and the host's sites and the distances between them are r²SCAN's. At each charge r²SCAN relaxed many starts in the small cell (sites, bonds made or broken, spins and random moves), and the best of those in the main cell. HSE06 then relaxed the best few at the charges that might be stable, with further starts where a carrier might settle on one atom. PBE0, whose gap is wider, relaxed HSE06's lowest states again. Charged cells have Kumagai and Oba's correction (Phys. Rev. B 89, 195205), by our own code, with the static permittivity. Band edges are the perfect crystal's in the same functional, a hybrid's from a coarse mesh plus r²SCAN's change to a fine one, and they aren't shifted to the measured gap. As a check of the size, r²SCAN's lowest structures were relaxed again in the large cell. There is no spin–orbit coupling, dispersion term or vibrational energy. Each run's spin is collinear and fixed. Open shells with no net spin were tried only on dangling bonds in a covalent crystal, or where some moments had turned over by themselves. Holes on separate anions were mostly tried only with parallel spins, so their net spin is undecided.", "known_error": "Against 60 measured levels of pairs, most of them in Si and none a deep one in an oxide, this method's HSE06 missed by 0.09 eV on average and by at most 0.42, so close levels or spins may be in the wrong order, and 14 of the 60 came out metastable or at or beyond a band's edge. Against 18 measured binding energies HSE06 missed by 0.21 eV on average and by at most 0.74, nearly always binding too strongly. Other functionals' values weren't checked against measurements. Levels in wide-gap oxides and nitrides are probably less sure, since they move with the share of exact exchange. The large cell moved about 95% of r²SCAN's levels and bindings by 0.09 eV or less, though it tends to move a layered host's further. Searching 61 defects again, with three times the random moves, found a lower state in HSE06 for 5 of them, by 0.2 to 0.5 eV, and at 7 of 183 stable charges.", "definitions": "Each charge has the lowest sites, shape and spin that were found for it, so a level may join states on unlike sites. Levels are thermodynamic. Stable charges, structures and unlabelled values are HSE06's. A level at or just beyond an edge is of a localised state, and may lie inside the real gap, above all where HSE06's is too narrow. Another functional's values are for the same charges, from its own valence band, and may lie outside its own gap. They're left out where no such state was obtained in it, or its lowest isn't counted. A state isn't counted if a carrier has over 30% of its weight spread on the far half of the atoms, so shallow, hydrogen-like levels are missing, and such a donor or acceptor shows as charged across the gap. Nor is one in which the host breaks down at an extreme charge, by joining its anions with more holes than the parts bring or by further atoms leaving their sites, though most that have a milder charge's shape do count, as do most pairs with v_O at +2. Such states weren't searched in full. A state's energy is its cell's less the perfect cell's, with its electrons exchanged at the valence band's top and no reservoir for its atoms. Its nearest atoms are in Å from its middle. An atom's moment is the spin in its share of the cell, which can be a neighbour's dangling bond's. A small v is a vacancy.", "notes_with_values_in_HSE06_unless_they_name_another_method": ["Some of these results are doubtful; see the notes after them."], "band_gap_eV": {"HSE06": 5.78, "PBE0": 6.54, "r2SCAN": 4.99}, "stable_charges_in_HSE06": [1, -1, -3], "charge_transition_levels": [{"transition": "(+1/-1)", "above_valence_band_eV": {"HSE06": 3.95, "PBE0": 4.34, "r2SCAN": 3.32, "r2SCAN_in_the_large_cell": 3.32}, "below_conduction_band_in_HSE06_eV": 1.83}, {"transition": "(-1/-3)", "above_valence_band_eV": {"HSE06": 5.18, "PBE0": 5.57, "r2SCAN": 4.53, "r2SCAN_in_the_large_cell": 4.54}, "below_conduction_band_in_HSE06_eV": 0.59}], "levels_of_metastable_charges_between": [{"transition": "(+1/0)", "above_valence_band_eV": {"HSE06": 4.14, "PBE0": 4.53, "r2SCAN": 3.44, "r2SCAN_in_the_large_cell": 3.43}, "below_conduction_band_in_HSE06_eV": 1.63}, {"transition": "(0/-1)", "above_valence_band_eV": {"HSE06": 3.75, "PBE0": 4.14, "r2SCAN": 3.21, "r2SCAN_in_the_large_cell": 3.21}, "below_conduction_band_in_HSE06_eV": 2.02}, {"transition": "(-2/-3)", "above_valence_band_eV": {"HSE06": 4.42, "r2SCAN": 3.74}, "below_conduction_band_in_HSE06_eV": 1.36}], "states": [{"method": "HSE06", "charge": 1, "stable_for_fermi_levels_eV": [0.0, 3.95], "net_spin_μB": 0, "structure": "One O lies on a 3-fold site of N, with 3 Si at 1.80 Å.", "energy_eV": {"HSE06": -184.619}, "of_which_Kumagai_Oba_correction_eV": 0.215, "nearest_atoms": ["O 0.00 0.00 0.00", "Si 1.65 0.70 0.00", "Si -0.22 -1.78 0.00", "Si -1.44 1.08 0.00"]}, {"method": "HSE06", "charge": 0, "stable_for_fermi_levels_eV": null, "net_spin_μB": 1, "structure": "One Si lies between the sites, with 3 N at 1.73 to 1.75 Å. One O lies on a 3-fold site of N, with 2 Si at 1.64 Å. A 4-fold site of Si is empty, 1.18 Å from the Si and 1.94 Å from the O. Those two atoms are 3.11 Å apart. Its largest moments, in μB, are 0.60 on Si.", "energy_eV": {"HSE06": -180.475}, "of_which_Kumagai_Oba_correction_eV": 0}, {"method": "HSE06", "charge": -1, "stable_for_fermi_levels_eV": [3.95, 5.18], "net_spin_μB": 0, "structure": "One Si lies between the sites, with 3 N at 1.82 to 1.88 Å. One O lies on a 3-fold site of N, with 2 Si at 1.63 Å. A 4-fold site of Si is empty, 1.51 Å from the Si and 1.95 Å from the O. Those two atoms are 3.45 Å apart.", "energy_eV": {"HSE06": -176.72}, "of_which_Kumagai_Oba_correction_eV": 0.218, "nearest_atoms": ["Si 1.42 -0.85 0.00", "O -1.49 1.01 0.00", "Si -1.12 2.61 0.00", "Si -2.91 0.22 0.00", "N 0.25 -1.19 -1.44", "N 0.25 -1.19 1.44", "N 1.48 0.96 0.00"]}, {"method": "HSE06", "charge": -2, "stable_for_fermi_levels_eV": null, "net_spin_μB": 1, "structure": "One O lies between the sites, with 2 Si at 1.65 to 1.68 Å. A 3-fold site of N is empty, 1.33 Å from the O. Its largest moments, in μB, are 0.26 on Si, 0.17 on Si and 0.17 on Si.", "energy_eV": {"HSE06": -170.773}, "of_which_Kumagai_Oba_correction_eV": 0.807}, {"method": "HSE06", "charge": -3, "stable_for_fermi_levels_eV": [5.18, 5.78], "net_spin_μB": 0, "structure": "One Si lies between the sites, with 1 O at 1.63 Å and 3 N at 1.73 to 1.74 Å. One O lies between the sites, with 2 Si at 1.63 to 1.77 Å. A 4-fold site of Si is empty, 1.04 Å from the Si and 2.66 Å from the O. A 3-fold site of N is empty, 2.54 Å from the Si and 1.96 Å from the O. The two empty sites are 3.30 Å apart. Those two atoms are 1.63 Å apart. Of the host's other atoms, these have drawn together: Si–Si from 3.05 to 2.44 Å and Si–Si from 3.05 to 2.44 Å.", "energy_eV": {"HSE06": -166.355}, "of_which_Kumagai_Oba_correction_eV": 1.794, "nearest_atoms": ["Si 0.54 0.51 0.00", "O 0.40 -1.12 0.00", "Si -1.15 -1.98 0.00", "Si -1.68 -0.18 1.56", "Si -1.68 -0.19 -1.56", "N 2.25 0.78 0.00", "N -0.25 0.91 1.50", "N -0.25 0.90 -1.50", "N 0.83 3.30 0.00"]}, {"method": "HSE06", "charge": -4, "stable_for_fermi_levels_eV": null, "net_spin_μB": 1, "structure": "One Si lies between the sites, with 1 O at 1.64 Å and 3 N at 1.74 to 1.77 Å. One O lies between the sites, with 2 Si at 1.64 to 1.78 Å. A 3-fold site of N is empty, 2.50 Å from the Si and 1.99 Å from the O. A 4-fold site of Si is empty, 1.04 Å from the Si and 2.67 Å from the O. The two empty sites are 3.30 Å apart. Those two atoms are 1.64 Å apart. Of the host's other atoms, these have drawn together: Si–Si from 3.05 to 2.39 Å and Si–Si from 3.05 to 2.39 Å. Its largest moments, in μB, are 0.19 on Si, 0.17 on Si and 0.17 on Si.", "energy_eV": {"HSE06": -160.221}, "of_which_Kumagai_Oba_correction_eV": 3.205}, {"method": "HSE06", "charge": -5, "stable_for_fermi_levels_eV": null, "net_spin_μB": 0, "structure": "One Si lies between the sites, with 1 O at 1.65 Å, 3 N at 1.74 to 1.83 Å and 2 Si at 2.46 Å. One O lies between the sites, with 2 Si at 1.65 to 1.81 Å. A 3-fold site of N is empty, 2.40 Å from the Si and 2.00 Å from the O. A 4-fold site of Si is empty, 1.08 Å from the Si and 2.71 Å from the O. The two empty sites are 3.30 Å apart. Those two atoms are 1.65 Å apart. Of the host's other atoms, these have drawn together: Si–Si from 3.05 to 2.38 Å and Si–Si from 3.05 to 2.37 Å. Of the host's other atoms, these have drawn apart: Si–N from 1.73 to 2.26 Å.", "energy_eV": {"HSE06": -153.737}, "of_which_Kumagai_Oba_correction_eV": 5.095}], "search": {"charges_tried": [-5, -4, -3, -2, -1, 0, 1, 2, 3], "r2SCAN_relaxations_in_the_small_cell": 615, "r2SCAN_relaxations_in_the_main_cell": 42, "HSE06_relaxations": 12}, "host_crystal": {"lattice": "relaxed in r²SCAN", "primitive_cell_Å": ["0.0000 0.0000 -2.9056", "3.8027 -6.5865 0.0000", "-7.6055 0.0000 0.0000"], "atoms_Å": ["Si -4.0126 -3.9121 -2.1792", "Si 0.2099 -2.6744 -0.7264", "Si 1.3817 -5.4311 -0.7264", "Si -5.1844 -1.1554 -2.1792", "Si -2.2112 -1.5190 -2.1792", "Si -1.5916 -5.0676 -0.7264", "N -3.8027 -2.1955 -2.1792", "N 0.0000 -4.3910 -0.7264", "N -2.4278 -4.6168 -2.1792", "N -1.3750 -1.9697 -0.7264", "N -4.8211 -4.4109 -0.7264", "N 1.0184 -2.1756 -2.1792", "N 1.4094 -6.3806 -2.1792", "N -5.2121 -0.2059 -0.7264"], "static_permittivity_in_r2SCAN_xx_yy_zz": [7.7, 7.7, 7.7], "supercells": {"small": {"atoms": 84, "nearest_image_Å": 9.6}, "main": {"atoms": 168, "nearest_image_Å": 13.2, "matrix": [[0, 2, 1], [0, 1, -1], [-4, -1, 0]], "k_point": [0.105, -0.188, -0.292]}, "large": {"atoms": 336, "nearest_image_Å": 16.3}}}, "notes_on_the_results": {"notes_with_values_in_HSE06_unless_they_name_another_method": ["O_N(-1) has more of the host's atoms off their sites than at +1, so its further carriers may be held by the rearranged host as much as by the defect.", "O_N(-3) has more of the host's atoms off their sites than at +1, so its further carriers may be held by the rearranged host as much as by the defect.", "O_N(-3) has more electrons than such parts usually hold, near the conduction band, so some may be the host's own."]}, "run_times": ["search of many r²SCAN relaxations, four at a time, in the small cell, 9 runs (84 atoms): 382 to 1,636 s each on 16 vCPUs (AMD EPYC).", "r²SCAN relaxation, in the main cell, 43 runs: 35 to 187 s each on 8 vCPUs (AMD EPYC).", "HSE06 band edges, in the primitive cell (14 atoms): 13 s on 32 vCPUs (AMD EPYC).", "r²SCAN band edges, in the primitive cell, 2 runs (14 atoms): 4 to 16 s each on 32 vCPUs (AMD EPYC).", "HSE06 relaxation, in the main cell, 13 runs: 5 to 17 s each on one H100.", "r²SCAN relaxation, in the large cell: 35 s on 32 vCPUs (AMD EPYC).", "r²SCAN relaxation, in the large cell, 5 runs: 5 to 8 s each on one H100.", "PBE0 relaxation, in the main cell, 6 runs: 5 to 7 s each on one H100.", "PBE0 band edges, in the primitive cell (14 atoms): 11 s on 32 vCPUs (AMD EPYC)."]}